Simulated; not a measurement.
{"series": "A molecule breaks one of a surface atom's bonds (the etchant: COF₂; the proton's relay: none; the surface: β-Si₃N₄(0001) with 6.0 F and 6.0 NH per nm²; the site: 1; the atom's end groups at first: F; the kind of bond: one to the solid; the earlier steps' gas: HF)", "what_changes": "the number of earlier steps on that atom", "about": "These values are gathered from the members' own records, and the series may have further members that aren't given here. A pair of members is compared in the methods that have both. The methods disagree on it if two put it in opposite orders, each by more than any stated margin, and it's otherwise too close to tell if one is within that margin. Signs are counted likewise. A percentage is null where the mean size is within the margin. Agreement between methods doesn't show that they're right.", "quantities": [{"quantity": "the barrier from the lowest earlier minimum on the surface to the saddle, in eV", "methods_and_checks": [{"for": ["0, (*N)₂(*NH)SiF, bond to *NH (a back bond)", "2, (*N)SiF₃, bond to *N (a back bond)"], "about": "Plane-wave PAW DFT on slabs in VASP 6.6.1, with no zero-point terms. A learned potential proposed the structures, r²SCAN+rVV10 converged them, and any other method is a single point on those. Where 17 saddles from the same search were set against experiments, mostly for small molecules on silicon and metals, r²SCAN+rVV10's energy from the gas was off by 0.38 eV on average (70% of their mean size), and too low in 16. Against seven measured activation energies of eliminations from silanes, halodisilanes and germanes in the gas, r²SCAN+rVV10 with zero-point terms was off by 0.18 eV on average (8%), and missed our mark on the changes between like reactions (0.28 eV off, or about 100% of their mean size). On those molecules ωB97M-V (7%) and CCSD(T) (5%) met our marks. The highest step of one atom's removal didn't predict the measured activation energies of eight whole etches of Si and SiO₂, and missed our mark. Three of those, all by halogens or their atoms, had a stage for which no path to a stable product was found, and the other five were off by 0.8 eV on average (about 80%). These checks, and any counts of repeated searches, are from calculations in our DFT code, another code. The quickest 26 of 28 steps that were searched afresh in both codes had the same sort of outcome, though in one a search found only a part of the path. Their r²SCAN+rVV10 barriers and other energies differed by a mean 0.018 eV (under 2%), and by at most 0.05 eV but for two reaction energies (0.13 and 0.28 eV), whose searches probably found different products. The other 2 weren't compared. RPBE has no dispersion term, so can put a state that dispersion binds, as it does a large adsorbed molecule, far too high. The methods' agreement is therefore also counted without it. A value “on a cluster” is a hybrid's on the slab, corrected to the named method on a cluster that is cut from it, and so isn't independent of that hybrid's."}, {"for": ["1, (*N)₂SiF₂, bond to *N (a back bond)"], "about": "Plane-wave PAW DFT on slabs in VASP 6.6.1, with no zero-point terms. A learned potential proposed the structures, r²SCAN+rVV10 converged them, and any other method is a single point on those. Where 17 saddles from the same search were set against experiments, mostly for small molecules on silicon and metals, r²SCAN+rVV10's energy from the gas was off by 0.38 eV on average (70% of their mean size), and too low in 16. Against seven measured activation energies of eliminations from silanes, halodisilanes and germanes in the gas, r²SCAN+rVV10 with zero-point terms was off by 0.18 eV on average (8%), and missed our mark on the changes between like reactions (0.28 eV off, or about 100% of their mean size). On those molecules ωB97M-V (7%) and CCSD(T) (5%) met our marks. The highest step of one atom's removal didn't predict the measured activation energies of eight whole etches of Si and SiO₂, and missed our mark. Three of those, all by halogens or their atoms, had a stage for which no path to a stable product was found, and the other five were off by 0.8 eV on average (about 80%). These checks, and any counts of repeated searches, are from calculations in our DFT code, another code. The quickest 26 of 28 steps that were searched afresh in both codes had the same sort of outcome, though in one a search found only a part of the path. Their r²SCAN+rVV10 barriers and other energies differed by a mean 0.018 eV (under 2%), and by at most 0.05 eV but for two reaction energies (0.13 and 0.28 eV), whose searches probably found different products. The other 2 weren't compared. RPBE has no dispersion term, so can put a state that dispersion binds, as it does a large adsorbed molecule, far too high. The methods' agreement is therefore also counted without it."}], "members": [{"member": "0, (*N)₂(*NH)SiF, bond to *NH (a back bond)", "note": "Its own record lists a doubt.", "r²SCAN+rVV10": 2.52, "HSE06-D3(BJ)": 2.81, "rev-vdW-DF2": 2.48, "RPBE": 3.14, "ωB97M-V on a cluster": 2.77}, {"member": "1, (*N)₂SiF₂, bond to *N (a back bond)", "note": "Its own record lists a doubt.", "r²SCAN+rVV10": 1.32, "HSE06-D3(BJ)": 1.67, "rev-vdW-DF2": 1.31, "RPBE": 2.01}, {"member": "2, (*N)SiF₃, bond to *N (a back bond)", "note": "Its own record lists a doubt.", "r²SCAN+rVV10": 2.54, "CCSD(T) on a cluster": 2.91, "HSE06-D3(BJ)": 2.87, "rev-vdW-DF2": 2.38, "RPBE": 2.79, "ωB97M-V on a cluster": 2.82}], "agreement": {"margin": 0.03, "all methods but RPBE and ωB97M-V on a cluster and CCSD(T) on a cluster": {"on_each_member's_sign": {"agree": 3, "disagree": 0}, "on_each_pair's_order": {"agree": 2, "disagree": 1}}, "all methods": {"on_each_member's_sign": {"agree": 3, "disagree": 0}, "on_each_pair's_order": {"agree": 2, "disagree": 1}}, "HSE06-D3(BJ) against r²SCAN+rVV10": {"on_each_member's_sign": {"agree": 3, "disagree": 0}, "on_each_pair's_order": {"agree": 2, "disagree": 0, "too_close_to_tell": 1}, "mean_difference": 0.323, "mean_absolute_difference_as_percent_of_the_mean_size": 15.2, "mean_absolute_difference_in_changes_between_members_as_percent_of_their_mean_size": 4.9}, "rev-vdW-DF2 against r²SCAN+rVV10": {"on_each_member's_sign": {"agree": 3, "disagree": 0}, "on_each_pair's_order": {"agree": 2, "disagree": 0, "too_close_to_tell": 1}, "mean_difference": -0.07, "mean_absolute_difference_as_percent_of_the_mean_size": 3.3, "mean_absolute_difference_in_changes_between_members_as_percent_of_their_mean_size": 12.3}, "RPBE against r²SCAN+rVV10": {"on_each_member's_sign": {"agree": 3, "disagree": 0}, "on_each_pair's_order": {"agree": 2, "disagree": 0, "too_close_to_tell": 1}, "mean_difference": 0.52, "mean_absolute_difference_as_percent_of_the_mean_size": 24.5, "mean_absolute_difference_in_changes_between_members_as_percent_of_their_mean_size": 36.1}, "ωB97M-V on a cluster against r²SCAN+rVV10": {"on_each_member's_sign": {"agree": 2, "disagree": 0}, "on_each_pair's_order": {"agree": 0, "disagree": 0, "too_close_to_tell": 1}, "mean_difference": 0.265, "mean_absolute_difference_as_percent_of_the_mean_size": 10.5, "mean_absolute_difference_in_changes_between_members_as_percent_of_their_mean_size": null}}}, {"quantity": "the largest rise on the whole way from the reactants to the products, any desorption included, in eV", "methods_and_checks": [{"for": ["0, (*N)₂(*NH)SiF, bond to *NH (a back bond)", "2, (*N)SiF₃, bond to *N (a back bond)"], "about": "Plane-wave PAW DFT on slabs in VASP 6.6.1, with no zero-point terms. A learned potential proposed the structures, r²SCAN+rVV10 converged them, and any other method is a single point on those. Where 17 saddles from the same search were set against experiments, mostly for small molecules on silicon and metals, r²SCAN+rVV10's energy from the gas was off by 0.38 eV on average (70% of their mean size), and too low in 16. Against seven measured activation energies of eliminations from silanes, halodisilanes and germanes in the gas, r²SCAN+rVV10 with zero-point terms was off by 0.18 eV on average (8%), and missed our mark on the changes between like reactions (0.28 eV off, or about 100% of their mean size). On those molecules ωB97M-V (7%) and CCSD(T) (5%) met our marks. The highest step of one atom's removal didn't predict the measured activation energies of eight whole etches of Si and SiO₂, and missed our mark. Three of those, all by halogens or their atoms, had a stage for which no path to a stable product was found, and the other five were off by 0.8 eV on average (about 80%). These checks, and any counts of repeated searches, are from calculations in our DFT code, another code. The quickest 26 of 28 steps that were searched afresh in both codes had the same sort of outcome, though in one a search found only a part of the path. Their r²SCAN+rVV10 barriers and other energies differed by a mean 0.018 eV (under 2%), and by at most 0.05 eV but for two reaction energies (0.13 and 0.28 eV), whose searches probably found different products. The other 2 weren't compared. RPBE has no dispersion term, so can put a state that dispersion binds, as it does a large adsorbed molecule, far too high. The methods' agreement is therefore also counted without it. A value “on a cluster” is a hybrid's on the slab, corrected to the named method on a cluster that is cut from it, and so isn't independent of that hybrid's."}, {"for": ["1, (*N)₂SiF₂, bond to *N (a back bond)"], "about": "Plane-wave PAW DFT on slabs in VASP 6.6.1, with no zero-point terms. A learned potential proposed the structures, r²SCAN+rVV10 converged them, and any other method is a single point on those. Where 17 saddles from the same search were set against experiments, mostly for small molecules on silicon and metals, r²SCAN+rVV10's energy from the gas was off by 0.38 eV on average (70% of their mean size), and too low in 16. Against seven measured activation energies of eliminations from silanes, halodisilanes and germanes in the gas, r²SCAN+rVV10 with zero-point terms was off by 0.18 eV on average (8%), and missed our mark on the changes between like reactions (0.28 eV off, or about 100% of their mean size). On those molecules ωB97M-V (7%) and CCSD(T) (5%) met our marks. The highest step of one atom's removal didn't predict the measured activation energies of eight whole etches of Si and SiO₂, and missed our mark. Three of those, all by halogens or their atoms, had a stage for which no path to a stable product was found, and the other five were off by 0.8 eV on average (about 80%). These checks, and any counts of repeated searches, are from calculations in our DFT code, another code. The quickest 26 of 28 steps that were searched afresh in both codes had the same sort of outcome, though in one a search found only a part of the path. Their r²SCAN+rVV10 barriers and other energies differed by a mean 0.018 eV (under 2%), and by at most 0.05 eV but for two reaction energies (0.13 and 0.28 eV), whose searches probably found different products. The other 2 weren't compared. RPBE has no dispersion term, so can put a state that dispersion binds, as it does a large adsorbed molecule, far too high. The methods' agreement is therefore also counted without it."}], "members": [{"member": "0, (*N)₂(*NH)SiF, bond to *NH (a back bond)", "note": "Its own record lists a doubt.", "r²SCAN+rVV10": 2.52, "HSE06-D3(BJ)": 2.81, "rev-vdW-DF2": 2.48, "RPBE": 3.29, "ωB97M-V on a cluster": 2.77}, {"member": "1, (*N)₂SiF₂, bond to *N (a back bond)", "note": "Its own record lists a doubt.", "r²SCAN+rVV10": 1.32, "HSE06-D3(BJ)": 1.67, "rev-vdW-DF2": 1.31, "RPBE": 2.16}, {"member": "2, (*N)SiF₃, bond to *N (a back bond)", "note": "Its own record lists a doubt.", "r²SCAN+rVV10": 2.54, "CCSD(T) on a cluster": 2.91, "HSE06-D3(BJ)": 2.87, "rev-vdW-DF2": 2.38, "RPBE": 2.93, "ωB97M-V on a cluster": 2.82}], "agreement": {"margin": 0.03, "all methods but RPBE and ωB97M-V on a cluster and CCSD(T) on a cluster": {"on_each_member's_sign": {"agree": 3, "disagree": 0}, "on_each_pair's_order": {"agree": 2, "disagree": 1}}, "all methods": {"on_each_member's_sign": {"agree": 3, "disagree": 0}, "on_each_pair's_order": {"agree": 2, "disagree": 1}}, "HSE06-D3(BJ) against r²SCAN+rVV10": {"on_each_member's_sign": {"agree": 3, "disagree": 0}, "on_each_pair's_order": {"agree": 2, "disagree": 0, "too_close_to_tell": 1}, "mean_difference": 0.323, "mean_absolute_difference_as_percent_of_the_mean_size": 15.2, "mean_absolute_difference_in_changes_between_members_as_percent_of_their_mean_size": 4.9}, "rev-vdW-DF2 against r²SCAN+rVV10": {"on_each_member's_sign": {"agree": 3, "disagree": 0}, "on_each_pair's_order": {"agree": 2, "disagree": 0, "too_close_to_tell": 1}, "mean_difference": -0.07, "mean_absolute_difference_as_percent_of_the_mean_size": 3.3, "mean_absolute_difference_in_changes_between_members_as_percent_of_their_mean_size": 12.3}, "RPBE against r²SCAN+rVV10": {"on_each_member's_sign": {"agree": 3, "disagree": 0}, "on_each_pair's_order": {"agree": 2, "disagree": 0, "too_close_to_tell": 1}, "mean_difference": 0.667, "mean_absolute_difference_as_percent_of_the_mean_size": 31.3, "mean_absolute_difference_in_changes_between_members_as_percent_of_their_mean_size": 36.9}, "ωB97M-V on a cluster against r²SCAN+rVV10": {"on_each_member's_sign": {"agree": 2, "disagree": 0}, "on_each_pair's_order": {"agree": 0, "disagree": 0, "too_close_to_tell": 1}, "mean_difference": 0.265, "mean_absolute_difference_as_percent_of_the_mean_size": 10.5, "mean_absolute_difference_in_changes_between_members_as_percent_of_their_mean_size": null}}}, {"quantity": "the saddle's energy from the gas, in eV", "methods_and_checks": [{"for": ["0, (*N)₂(*NH)SiF, bond to *NH (a back bond)", "2, (*N)SiF₃, bond to *N (a back bond)"], "about": "Plane-wave PAW DFT on slabs in VASP 6.6.1, with no zero-point terms. A learned potential proposed the structures, r²SCAN+rVV10 converged them, and any other method is a single point on those. Where 17 saddles from the same search were set against experiments, mostly for small molecules on silicon and metals, r²SCAN+rVV10's energy from the gas was off by 0.38 eV on average (70% of their mean size), and too low in 16. Against seven measured activation energies of eliminations from silanes, halodisilanes and germanes in the gas, r²SCAN+rVV10 with zero-point terms was off by 0.18 eV on average (8%), and missed our mark on the changes between like reactions (0.28 eV off, or about 100% of their mean size). On those molecules ωB97M-V (7%) and CCSD(T) (5%) met our marks. The highest step of one atom's removal didn't predict the measured activation energies of eight whole etches of Si and SiO₂, and missed our mark. Three of those, all by halogens or their atoms, had a stage for which no path to a stable product was found, and the other five were off by 0.8 eV on average (about 80%). These checks, and any counts of repeated searches, are from calculations in our DFT code, another code. The quickest 26 of 28 steps that were searched afresh in both codes had the same sort of outcome, though in one a search found only a part of the path. Their r²SCAN+rVV10 barriers and other energies differed by a mean 0.018 eV (under 2%), and by at most 0.05 eV but for two reaction energies (0.13 and 0.28 eV), whose searches probably found different products. The other 2 weren't compared. RPBE has no dispersion term, so can put a state that dispersion binds, as it does a large adsorbed molecule, far too high. The methods' agreement is therefore also counted without it. A value “on a cluster” is a hybrid's on the slab, corrected to the named method on a cluster that is cut from it, and so isn't independent of that hybrid's."}, {"for": ["1, (*N)₂SiF₂, bond to *N (a back bond)"], "about": "Plane-wave PAW DFT on slabs in VASP 6.6.1, with no zero-point terms. A learned potential proposed the structures, r²SCAN+rVV10 converged them, and any other method is a single point on those. Where 17 saddles from the same search were set against experiments, mostly for small molecules on silicon and metals, r²SCAN+rVV10's energy from the gas was off by 0.38 eV on average (70% of their mean size), and too low in 16. Against seven measured activation energies of eliminations from silanes, halodisilanes and germanes in the gas, r²SCAN+rVV10 with zero-point terms was off by 0.18 eV on average (8%), and missed our mark on the changes between like reactions (0.28 eV off, or about 100% of their mean size). On those molecules ωB97M-V (7%) and CCSD(T) (5%) met our marks. The highest step of one atom's removal didn't predict the measured activation energies of eight whole etches of Si and SiO₂, and missed our mark. Three of those, all by halogens or their atoms, had a stage for which no path to a stable product was found, and the other five were off by 0.8 eV on average (about 80%). These checks, and any counts of repeated searches, are from calculations in our DFT code, another code. The quickest 26 of 28 steps that were searched afresh in both codes had the same sort of outcome, though in one a search found only a part of the path. Their r²SCAN+rVV10 barriers and other energies differed by a mean 0.018 eV (under 2%), and by at most 0.05 eV but for two reaction energies (0.13 and 0.28 eV), whose searches probably found different products. The other 2 weren't compared. RPBE has no dispersion term, so can put a state that dispersion binds, as it does a large adsorbed molecule, far too high. The methods' agreement is therefore also counted without it."}], "members": [{"member": "0, (*N)₂(*NH)SiF, bond to *NH (a back bond)", "note": "Its own record lists a doubt.", "r²SCAN+rVV10": 2.14, "HSE06-D3(BJ)": 2.51, "rev-vdW-DF2": 2.2, "RPBE": 3.29, "ωB97M-V on a cluster": 2.48}, {"member": "1, (*N)₂SiF₂, bond to *N (a back bond)", "note": "Its own record lists a doubt.", "r²SCAN+rVV10": 1.01, "HSE06-D3(BJ)": 1.45, "rev-vdW-DF2": 1.09, "RPBE": 2.16}, {"member": "2, (*N)SiF₃, bond to *N (a back bond)", "note": "Its own record lists a doubt.", "r²SCAN+rVV10": 2.12, "CCSD(T) on a cluster": 2.58, "HSE06-D3(BJ)": 2.54, "rev-vdW-DF2": 2.05, "RPBE": 2.93, "ωB97M-V on a cluster": 2.49}], "agreement": {"margin": 0.03, "all methods but RPBE and ωB97M-V on a cluster and CCSD(T) on a cluster": {"on_each_member's_sign": {"agree": 3, "disagree": 0}, "on_each_pair's_order": {"agree": 2, "disagree": 0, "too_close_to_tell": 1}}, "all methods": {"on_each_member's_sign": {"agree": 3, "disagree": 0}, "on_each_pair's_order": {"agree": 2, "disagree": 0, "too_close_to_tell": 1}}, "HSE06-D3(BJ) against r²SCAN+rVV10": {"on_each_member's_sign": {"agree": 3, "disagree": 0}, "on_each_pair's_order": {"agree": 2, "disagree": 0, "too_close_to_tell": 1}, "mean_difference": 0.41, "mean_absolute_difference_as_percent_of_the_mean_size": 23.3, "mean_absolute_difference_in_changes_between_members_as_percent_of_their_mean_size": 6.2}, "rev-vdW-DF2 against r²SCAN+rVV10": {"on_each_member's_sign": {"agree": 3, "disagree": 0}, "on_each_pair's_order": {"agree": 2, "disagree": 0, "too_close_to_tell": 1}, "mean_difference": 0.0233, "mean_absolute_difference_as_percent_of_the_mean_size": 4.0, "mean_absolute_difference_in_changes_between_members_as_percent_of_their_mean_size": 13.3}, "RPBE against r²SCAN+rVV10": {"on_each_member's_sign": {"agree": 3, "disagree": 0}, "on_each_pair's_order": {"agree": 2, "disagree": 0, "too_close_to_tell": 1}, "mean_difference": 1.04, "mean_absolute_difference_as_percent_of_the_mean_size": 59.0, "mean_absolute_difference_in_changes_between_members_as_percent_of_their_mean_size": 30.1}, "ωB97M-V on a cluster against r²SCAN+rVV10": {"on_each_member's_sign": {"agree": 2, "disagree": 0}, "on_each_pair's_order": {"agree": 0, "disagree": 0, "too_close_to_tell": 1}, "mean_difference": 0.355, "mean_absolute_difference_as_percent_of_the_mean_size": 16.7, "mean_absolute_difference_in_changes_between_members_as_percent_of_their_mean_size": null}}}, {"quantity": "the adsorption energy, in eV", "methods_and_checks": [{"for": ["0, (*N)₂(*NH)SiF, bond to *NH (a back bond)", "2, (*N)SiF₃, bond to *N (a back bond)"], "about": "Plane-wave PAW DFT on slabs in VASP 6.6.1, with no zero-point terms. A learned potential proposed the structures, r²SCAN+rVV10 converged them, and any other method is a single point on those. Where 17 saddles from the same search were set against experiments, mostly for small molecules on silicon and metals, r²SCAN+rVV10's energy from the gas was off by 0.38 eV on average (70% of their mean size), and too low in 16. Against seven measured activation energies of eliminations from silanes, halodisilanes and germanes in the gas, r²SCAN+rVV10 with zero-point terms was off by 0.18 eV on average (8%), and missed our mark on the changes between like reactions (0.28 eV off, or about 100% of their mean size). On those molecules ωB97M-V (7%) and CCSD(T) (5%) met our marks. The highest step of one atom's removal didn't predict the measured activation energies of eight whole etches of Si and SiO₂, and missed our mark. Three of those, all by halogens or their atoms, had a stage for which no path to a stable product was found, and the other five were off by 0.8 eV on average (about 80%). These checks, and any counts of repeated searches, are from calculations in our DFT code, another code. The quickest 26 of 28 steps that were searched afresh in both codes had the same sort of outcome, though in one a search found only a part of the path. Their r²SCAN+rVV10 barriers and other energies differed by a mean 0.018 eV (under 2%), and by at most 0.05 eV but for two reaction energies (0.13 and 0.28 eV), whose searches probably found different products. The other 2 weren't compared. RPBE has no dispersion term, so can put a state that dispersion binds, as it does a large adsorbed molecule, far too high. The methods' agreement is therefore also counted without it. A value “on a cluster” is a hybrid's on the slab, corrected to the named method on a cluster that is cut from it, and so isn't independent of that hybrid's."}, {"for": ["1, (*N)₂SiF₂, bond to *N (a back bond)"], "about": "Plane-wave PAW DFT on slabs in VASP 6.6.1, with no zero-point terms. A learned potential proposed the structures, r²SCAN+rVV10 converged them, and any other method is a single point on those. Where 17 saddles from the same search were set against experiments, mostly for small molecules on silicon and metals, r²SCAN+rVV10's energy from the gas was off by 0.38 eV on average (70% of their mean size), and too low in 16. Against seven measured activation energies of eliminations from silanes, halodisilanes and germanes in the gas, r²SCAN+rVV10 with zero-point terms was off by 0.18 eV on average (8%), and missed our mark on the changes between like reactions (0.28 eV off, or about 100% of their mean size). On those molecules ωB97M-V (7%) and CCSD(T) (5%) met our marks. The highest step of one atom's removal didn't predict the measured activation energies of eight whole etches of Si and SiO₂, and missed our mark. Three of those, all by halogens or their atoms, had a stage for which no path to a stable product was found, and the other five were off by 0.8 eV on average (about 80%). These checks, and any counts of repeated searches, are from calculations in our DFT code, another code. The quickest 26 of 28 steps that were searched afresh in both codes had the same sort of outcome, though in one a search found only a part of the path. Their r²SCAN+rVV10 barriers and other energies differed by a mean 0.018 eV (under 2%), and by at most 0.05 eV but for two reaction energies (0.13 and 0.28 eV), whose searches probably found different products. The other 2 weren't compared. RPBE has no dispersion term, so can put a state that dispersion binds, as it does a large adsorbed molecule, far too high. The methods' agreement is therefore also counted without it."}], "members": [{"member": "0, (*N)₂(*NH)SiF, bond to *NH (a back bond)", "note": "Its own record lists a doubt.", "r²SCAN+rVV10": -0.38, "HSE06-D3(BJ)": -0.3, "rev-vdW-DF2": -0.29, "RPBE": 0.15, "ωB97M-V on a cluster": -0.29}, {"member": "1, (*N)₂SiF₂, bond to *N (a back bond)", "note": "Its own record lists a doubt.", "r²SCAN+rVV10": -0.31, "HSE06-D3(BJ)": -0.22, "rev-vdW-DF2": -0.22, "RPBE": 0.15}, {"member": "2, (*N)SiF₃, bond to *N (a back bond)", "note": "Its own record lists a doubt.", "r²SCAN+rVV10": -0.42, "CCSD(T) on a cluster": -0.34, "HSE06-D3(BJ)": -0.33, "rev-vdW-DF2": -0.33, "RPBE": 0.14, "ωB97M-V on a cluster": -0.34}], "agreement": {"margin": 0.03, "all methods but RPBE and ωB97M-V on a cluster and CCSD(T) on a cluster": {"on_each_member's_sign": {"agree": 3, "disagree": 0}, "on_each_pair's_order": {"agree": 2, "disagree": 0, "too_close_to_tell": 1}}, "all methods": {"on_each_member's_sign": {"agree": 0, "disagree": 3}, "on_each_pair's_order": {"agree": 0, "disagree": 0, "too_close_to_tell": 3}}, "HSE06-D3(BJ) against r²SCAN+rVV10": {"on_each_member's_sign": {"agree": 3, "disagree": 0}, "on_each_pair's_order": {"agree": 2, "disagree": 0, "too_close_to_tell": 1}, "mean_difference": 0.0867, "mean_absolute_difference_as_percent_of_the_mean_size": 23.4, "mean_absolute_difference_in_changes_between_members_as_percent_of_their_mean_size": 9.1}, "rev-vdW-DF2 against r²SCAN+rVV10": {"on_each_member's_sign": {"agree": 3, "disagree": 0}, "on_each_pair's_order": {"agree": 3, "disagree": 0}, "mean_difference": 0.09, "mean_absolute_difference_as_percent_of_the_mean_size": 24.3, "mean_absolute_difference_in_changes_between_members_as_percent_of_their_mean_size": 0.0}, "RPBE against r²SCAN+rVV10": {"on_each_member's_sign": {"agree": 0, "disagree": 3}, "on_each_pair's_order": {"agree": 0, "disagree": 0, "too_close_to_tell": 3}, "mean_difference": 0.517, "mean_absolute_difference_as_percent_of_the_mean_size": 139.6, "mean_absolute_difference_in_changes_between_members_as_percent_of_their_mean_size": 90.9}, "ωB97M-V on a cluster against r²SCAN+rVV10": {"on_each_member's_sign": {"agree": 2, "disagree": 0}, "on_each_pair's_order": {"agree": 1, "disagree": 0}, "mean_difference": 0.085, "mean_absolute_difference_as_percent_of_the_mean_size": 21.2, "mean_absolute_difference_in_changes_between_members_as_percent_of_their_mean_size": 25.0}}}, {"quantity": "the reaction energy, in eV", "methods_and_checks": [{"for": ["0, (*N)₂(*NH)SiF, bond to *NH (a back bond)", "2, (*N)SiF₃, bond to *N (a back bond)"], "about": "Plane-wave PAW DFT on slabs in VASP 6.6.1, with no zero-point terms. A learned potential proposed the structures, r²SCAN+rVV10 converged them, and any other method is a single point on those. Where 17 saddles from the same search were set against experiments, mostly for small molecules on silicon and metals, r²SCAN+rVV10's energy from the gas was off by 0.38 eV on average (70% of their mean size), and too low in 16. Against seven measured activation energies of eliminations from silanes, halodisilanes and germanes in the gas, r²SCAN+rVV10 with zero-point terms was off by 0.18 eV on average (8%), and missed our mark on the changes between like reactions (0.28 eV off, or about 100% of their mean size). On those molecules ωB97M-V (7%) and CCSD(T) (5%) met our marks. The highest step of one atom's removal didn't predict the measured activation energies of eight whole etches of Si and SiO₂, and missed our mark. Three of those, all by halogens or their atoms, had a stage for which no path to a stable product was found, and the other five were off by 0.8 eV on average (about 80%). These checks, and any counts of repeated searches, are from calculations in our DFT code, another code. The quickest 26 of 28 steps that were searched afresh in both codes had the same sort of outcome, though in one a search found only a part of the path. Their r²SCAN+rVV10 barriers and other energies differed by a mean 0.018 eV (under 2%), and by at most 0.05 eV but for two reaction energies (0.13 and 0.28 eV), whose searches probably found different products. The other 2 weren't compared. RPBE has no dispersion term, so can put a state that dispersion binds, as it does a large adsorbed molecule, far too high. The methods' agreement is therefore also counted without it. A value “on a cluster” is a hybrid's on the slab, corrected to the named method on a cluster that is cut from it, and so isn't independent of that hybrid's."}, {"for": ["1, (*N)₂SiF₂, bond to *N (a back bond)"], "about": "Plane-wave PAW DFT on slabs in VASP 6.6.1, with no zero-point terms. A learned potential proposed the structures, r²SCAN+rVV10 converged them, and any other method is a single point on those. Where 17 saddles from the same search were set against experiments, mostly for small molecules on silicon and metals, r²SCAN+rVV10's energy from the gas was off by 0.38 eV on average (70% of their mean size), and too low in 16. Against seven measured activation energies of eliminations from silanes, halodisilanes and germanes in the gas, r²SCAN+rVV10 with zero-point terms was off by 0.18 eV on average (8%), and missed our mark on the changes between like reactions (0.28 eV off, or about 100% of their mean size). On those molecules ωB97M-V (7%) and CCSD(T) (5%) met our marks. The highest step of one atom's removal didn't predict the measured activation energies of eight whole etches of Si and SiO₂, and missed our mark. Three of those, all by halogens or their atoms, had a stage for which no path to a stable product was found, and the other five were off by 0.8 eV on average (about 80%). These checks, and any counts of repeated searches, are from calculations in our DFT code, another code. The quickest 26 of 28 steps that were searched afresh in both codes had the same sort of outcome, though in one a search found only a part of the path. Their r²SCAN+rVV10 barriers and other energies differed by a mean 0.018 eV (under 2%), and by at most 0.05 eV but for two reaction energies (0.13 and 0.28 eV), whose searches probably found different products. The other 2 weren't compared. RPBE has no dispersion term, so can put a state that dispersion binds, as it does a large adsorbed molecule, far too high. The methods' agreement is therefore also counted without it."}], "members": [{"member": "0, (*N)₂(*NH)SiF, bond to *NH (a back bond)", "note": "Its own record lists a doubt. It's to the lowest product found. The path's own is +1.54 eV in r²SCAN+rVV10.", "r²SCAN+rVV10": 0.61, "HSE06-D3(BJ)": 0.87, "rev-vdW-DF2": 0.79, "RPBE": 1.97}, {"member": "1, (*N)₂SiF₂, bond to *N (a back bond)", "note": "Its own record lists a doubt. It's to the lowest product found. The path's own is +0.09 eV in r²SCAN+rVV10. The lowest product also has Si85–N103 formed, which its energy includes.", "r²SCAN+rVV10": -0.5, "HSE06-D3(BJ)": -0.19, "rev-vdW-DF2": -0.26, "RPBE": 1.0}, {"member": "2, (*N)SiF₃, bond to *N (a back bond)", "note": "Its own record lists a doubt. It's to the lowest product found. The path's own is -0.87 eV in r²SCAN+rVV10.", "r²SCAN+rVV10": -1.07, "HSE06-D3(BJ)": -0.97, "rev-vdW-DF2": -1.09, "RPBE": -1.19}], "agreement": {"margin": 0.03, "all methods but RPBE": {"on_each_member's_sign": {"agree": 3, "disagree": 0}, "on_each_pair's_order": {"agree": 3, "disagree": 0}}, "all methods": {"on_each_member's_sign": {"agree": 2, "disagree": 1}, "on_each_pair's_order": {"agree": 3, "disagree": 0}}, "HSE06-D3(BJ) against r²SCAN+rVV10": {"on_each_member's_sign": {"agree": 3, "disagree": 0}, "on_each_pair's_order": {"agree": 3, "disagree": 0}, "mean_difference": 0.223, "mean_absolute_difference_as_percent_of_the_mean_size": 30.7, "mean_absolute_difference_in_changes_between_members_as_percent_of_their_mean_size": 12.5}, "rev-vdW-DF2 against r²SCAN+rVV10": {"on_each_member's_sign": {"agree": 3, "disagree": 0}, "on_each_pair's_order": {"agree": 3, "disagree": 0}, "mean_difference": 0.133, "mean_absolute_difference_as_percent_of_the_mean_size": 20.2, "mean_absolute_difference_in_changes_between_members_as_percent_of_their_mean_size": 15.5}, "RPBE against r²SCAN+rVV10": {"on_each_member's_sign": {"agree": 2, "disagree": 1}, "on_each_pair's_order": {"agree": 3, "disagree": 0}, "mean_difference": 0.913, "mean_absolute_difference_as_percent_of_the_mean_size": 136.7, "mean_absolute_difference_in_changes_between_members_as_percent_of_their_mean_size": 96.4}}}]}